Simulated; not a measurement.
{"formula": "Ta2Fe7", "space_group": "Fmmm", "property": "Bader charges", "method": {"name": "r²SCAN, with Bader's analysis of the density", "program": "our DFT code", "known_error": "In our tests on over 100 crystals, our DFT code's and VASP's mean charges of an element differed by 0.01 e in the median, and by about 0.3 e at most, in perchlorates, where our DFT code's match a calculation with all the electrons."}, "notes": ["Sites are numbered by element in the order of the structure's list, and are given only where an element's atoms differ by 0.05 e or more.", "A Bader charge is not an oxidation state: in a salt it's usually smaller, and in an alloy it also counts how the atoms share the space.", "Our own script averages the atoms' charges, and gives any maximum of the density on a bond between two like atoms of a non-metal or metalloid to those atoms.", "Electrons between the atoms, as in an electride, count as an atom's unless the density has a maximum there.", "The values leave out spin–orbit coupling.", "The remaining notes are on the crystal's structure and ground state.", "r²SCAN puts the magnetic metals Cr, Fe and Co too low in energy beside many of their compounds, so one that has been made can seem unstable, most of all where that element is among its competing phases.", "r²SCAN can give a metal moments that are too large, or that the real one lacks, and can choose the wrong order."], "values": {"mean_charges_e": {"Ta": 1.02, "Fe": -0.29}, "charges_of_unlike_sites_e": {"Fe1": -0.39, "Fe2": -0.32, "Fe3": -0.26}, "mean_basin_volumes_Å3": {"Ta": 14.7, "Fe": 12.4}}, "structure": {"cell": {"a": 4.66, "b": 8.252, "c": 12.07}, "sites": [["Ta", "8i", 0, 0, 0.3714], ["Fe", "4a", 0, 0, 0], ["Fe", "8e", 0.25, 0.25, 0], ["Fe", "16m", 0, 0.1627, 0.1747]], "relaxed_in": "r²SCAN", "starting_structure": "a calculated one, made by putting other elements into a structure from the Materials Project or the Crystallography Open Database and relaxing it with the learned potential PET-OMat"}, "ground_state": {"method": "r²SCAN", "program": "our DFT code", "energy_above_hull_meV_per_atom": 23, "magnetic_order": "ferrimagnetic"}, "notes_on_the_results": {"notes": ["The remaining notes are on the crystal's structure and ground state.", "The crystal's relaxation began in space group C2/m with 9 atoms in the primitive cell, and ended within 0.03 Å of the higher symmetry of space group Fmmm."]}, "run_times": {"this_property": ["Our DFT code, r²SCAN single point with Bader charges (9 atoms, 756 k-points, spin-polarised): 62 s on 16 vCPUs (AMD EPYC)."]}}